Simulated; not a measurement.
{"formula": "Rb4H2IBr", "space_group": "P2/m", "property": "spin–orbit splittings at the band edges", "method": {"name": "r²SCAN with spin–orbit coupling", "program": "dft", "known_error": "In our tests on 11 semiconductors with no atom heavier than tellurium, r²SCAN's split-off energies were typically 5% under the measured ones (in Carrier and Wei, arXiv:cond-mat/0403409), while its gaps are usually too narrow, and its spin splittings have had only one test against measurement (Sakano et al., arXiv:1205.3005)."}, "notes": ["The bands, and so the gap, were made self-consistent with spin–orbit coupling, with no atom moved.", "The crystal has an inversion, which with time reversal keeps every level twofold, so no band's spins are split.", "Coordinates of k are in the reciprocal axes of the conventional cell.", "The remaining notes are on the crystal's structure and ground state.", "The gap in r²SCAN+rVV10 is typically 20 to 30% too narrow, by our tests."], "structure": {"cell": {"a": 7.996, "b": 4.617, "c": 8.12, "beta": 109.19}, "sites": [["Rb", "2m", 0.2747, 0, 0.7949], ["Rb", "2n", 0.2473, 0.5, 0.2129], ["H", "1a", 0, 0, 0], ["H", "1e", 0.5, 0.5, 0], ["I", "1f", 0, 0.5, 0.5], ["Br", "1g", 0.5, 0, 0.5]], "relaxed_in": "r²SCAN+rVV10", "starting_structure": "a calculated one from the Alexandria database"}, "values": {"r²SCAN_gap_without_the_coupling_eV": 3.75, "r²SCAN_gap_with_the_coupling_eV": 3.75, "valence_top_at": "zone-boundary point k = (0.5, 0.5, 0)", "conduction_bottom_at": "zone-boundary point k = (0, 0, 0.5)", "valence_spin_splitting_meV": 0, "valence_spin_splitting_coefficient_α_eV_Å": 0, "conduction_spin_splitting_meV": 0, "conduction_spin_splitting_coefficient_α_eV_Å": 0}, "ground_state": {"method": "r²SCAN+rVV10", "program": "dft", "energy_above_hull_meV_per_atom": 40, "magnetic_order": "none"}, "notes_on_the_results": {"notes": ["Without the coupling, neither edge is a threefold level that lies clear of the other bands, so no split-off energy is given."]}, "run_times": {"this_property": ["r²SCAN single point, 2 runs (8 atoms): 6 s (32 k-points) and 9 s (128 k-points) on 4 vCPUs (AMD EPYC).", "r²SCAN single point with band energies (8 atoms, 32 k-points, bands at 96 k-points): 6 s on 16 vCPUs (AMD EPYC).", "r²SCAN single point with band energies (8 atoms, 32 k-points, bands at 33 k-points): 9 s on 4 vCPUs (AMD EPYC).", "r²SCAN+SOC single point with band energies (8 atoms, 32 k-points, with a search for the band edges over many further k-points): 9 s on 16 vCPUs (Intel Xeon).", "Together these used 5.6 vCPU-minutes."]}}